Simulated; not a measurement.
{"formula": "K2EuP4O12", "space_group": "I-4", "property": "Mössbauer parameters", "of": {"nucleus": "151Eu"}, "method": {"name": "r²SCAN", "program": "dft", "known_error": "In our tests its isomer shifts missed 26 measured ones by 1.3 mm/s on average, of a range of 14."}, "notes": ["The parameters are for atoms at rest. Velocities are for the γ ray of 21.54 keV. The coupling is eQVzz, for the ground level's tabulated quadrupole moment Q of +903 mb (Stone, IAEA, INDC(NDS)-0833, 2021).", "The isomer shift is against EuF₃, from the density at the nucleus by a straight line that is fitted to the measured shifts of 26 sites. It spreads the shifts of Eu(II) about half as widely again as they are measured. For Eu(III) it has held only in oxides and a fluoride. Beside Cl and Br, r²SCAN left that ion partly divalent, and its shift 4 mm/s too low. We haven't compared this nucleus's calculated couplings with measured ones.", "Spin–orbit coupling is left out, which can move the gradients at and beside Eu. In our tests it moved some heavy elements' by next to nothing, and Bi's in Bi₂Se₃ by over half.", "The gradients are those of the magnetic state, whose order, uneven filling of the orbitals or slight distortion can give a site a gradient or an asymmetry that the structure's symmetry forbids.", "The line was fitted to shifts from −13.6 to +0.8 mm/s, so one outside that range may be further off.", "The remaining notes are on the crystal's structure and ground state.", "r²SCAN can make the volume of a compound of divalent Eu 5% too small.", "r²SCAN puts europium's filled 4f states too high, so the real gap may be much wider than r²SCAN's.", "r²SCAN can choose the wrong magnetic order, or give one to a crystal that really has none."], "caution": "The crystal's structure or ground state is in some doubt; see the notes after the results.", "values": {"sites": {"Eu": {"isomer_shift_mm_per_s": -14.7, "quadrupole_coupling_mm_per_s": 0.75, "Vzz_1e21_V_per_m2": 0.6, "asymmetry": 0, "Vzz_axis": "along c"}}}, "structure": {"cell": {"a": 7.426, "c": 10.162}, "sites": [["K", "4e", 0, 0, 0.1735], ["Eu", "2c", 0, 0.5, 0.25], ["P", "8g", 0.1583, 0.22, 0.5341], ["O", "8g", 0.0542, 0.8043, 0.565], ["O", "8g", 0.1121, 0.6923, 0.0408], ["O", "8g", 0.189, 0.7523, 0.3365]], "relaxed_in": "r²SCAN", "starting_structure": "a guess, made by putting other elements into another crystal's structure, and relaxing or resizing it with learned potentials"}, "ground_state": {"method": "r²SCAN", "program": "dft", "energy_above_hull_meV_per_atom": 3, "magnetic_order": "ferromagnetic", "kind_of_order_is_decided_in_this_method": false}, "notes_on_the_results": {"notes": ["No hyperfine field is given, since in our tests at Eu and Gd its contact part was 3 to 8 times the whole measured field.", "The remaining notes are on the crystal's structure and ground state.", "The magnetic order is undecided, since the lowest states are too close to rank with confidence. The spins lie 7.3 Å or more apart and hardly couple, so they would be paramagnetic at all but the lowest temperatures."]}, "run_times": {"this_property": ["r²SCAN single point with electric field gradients (19 atoms, 6×6×6 k-mesh, spin-polarised): 42 s on 16 vCPUs (Intel Xeon)."]}}